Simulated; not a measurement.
{"formula": "Nb4BC2", "space_group": "Cmcm", "property": "Bader charges", "method": {"name": "r²SCAN, with Bader's analysis of the density", "program": "our DFT code", "known_error": "In our tests on over 100 crystals, our DFT code's and VASP's mean charges of an element differed by 0.01 e in the median, and by about 0.3 e at most, in perchlorates, where our DFT code's match a calculation with all the electrons."}, "notes": ["Sites are numbered by element in the order of the structure's list, and are given only where an element's atoms differ by 0.05 e or more.", "A Bader charge is not an oxidation state: in a salt it's usually smaller, and in an alloy it also counts how the atoms share the space.", "Our own script averages the atoms' charges, and gives any maximum of the density on a bond between two like atoms of a non-metal or metalloid to those atoms.", "Electrons between the atoms, as in an electride, count as an atom's unless the density has a maximum there."], "structure": {"cell": {"a": 3.206, "b": 10.261, "c": 10.736}, "sites": [["Nb", "4a", 0, 0, 0], ["Nb", "4c", 0, 0.4439, 0.25], ["Nb", "8f", 0, 0.2738, 0.6167], ["B", "4c", 0, 0.1016, 0.25], ["C", "8f", 0, 0.361, 0.0644]], "relaxed_in": "r²SCAN", "starting_structure": "a calculated one from the Alexandria database"}, "values": {"mean_charges_e": {"Nb": 1.33, "B": -1.57, "C": -1.88}, "charges_of_unlike_sites_e": {"Nb1": 1.43, "Nb2": 1.24, "Nb3": 1.33}, "mean_basin_volumes_Å3": {"Nb": 13.0, "B": 13.6, "C": 11.3}}, "ground_state": {"method": "r²SCAN", "program": "our DFT code", "energy_above_hull_meV_per_atom": 53, "magnetic_order": "none"}, "run_times": {"this_property": ["Our DFT code, r²SCAN single point with Bader charges (14 atoms, 576 k-points): 11 s on 16 vCPUs (AMD EPYC)."]}}